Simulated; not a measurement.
{"formula": "GdNiIn2", "space_group": "Cmcm", "property": "orbital make-up of the electronic states", "method": {"name": "r²SCAN, with Löwdin's projections of the states", "program": "our DFT code", "known_error": "In our tests on 61 crystals, our DFT code and VASP agreed within 0.05 eV on a centre and 1 point on a share nine times in ten, but another choice of orbitals often changes a share by 10 to 60% of itself, and typically moves a centre by 0.1 eV, or by 0.3 for an early metal's d and 0.7 for a metal's p."}, "notes": ["Our DFT code projects the states on free atoms' orbitals, made orthogonal by Löwdin's method, and our own script averages over energy, so counts and shares are approximate.", "A shell's centre is the mean energy of the middle 80% of its filled states, over all its element's atoms, and its marks are the means around their 10% and 90% points. Its count includes its share of the bonds, so a formally empty shell has one too.", "r²SCAN puts Gd's filled 4f states about 3 eV too high, and its empty ones too low.", "Energies are from the Fermi level, and states are counted down to −12 eV, or −17 for Gd 5d, In 5s and In 5p. A shell may have gaps between its marks, so its centre is a mean and needn't be a level. Weight in a distant band can pull a mark far out, and the centre too.", "Densities of states are of both spins, and are converged to about 5%, except beside narrow peaks and in dips. Those at the Fermi level are averaged over about 0.1 eV, so beside a steep edge they take in its tail.", "The rest of the states lies in shells that aren't named, such as most elements' outer s, or in no orbital, as between the atoms. Most metals' empty p shells aren't projected on, so their neighbours' counts and shares take in part of that weight.", "The d shell of Gd is wide enough to take in part of the neighbours' states, so its weight in the filled states and at the Fermi level can be too high.", "These states are calculated without spin–orbit coupling, which would split Gd 4f and In 5p.", "The remaining notes are on the crystal's structure and ground state.", "r²SCAN can choose the wrong magnetic order in a metal."], "values": {"filled_shells": {"Gd 5d": {"electrons_per_atom": 2.2, "centre_eV": -2.35, "lower_mark_eV": -6.3, "upper_mark_eV": -0.4}, "Gd 4f": {"electrons_per_atom": 7.0, "centre_eV": -5.63, "lower_mark_eV": -5.7, "upper_mark_eV": -5.6}, "Ni 3d": {"electrons_per_atom": 8.9, "centre_eV": -1.77, "lower_mark_eV": -2.6, "upper_mark_eV": -1.0}, "In 5s": {"electrons_per_atom": 1.1, "centre_eV": -6.07, "lower_mark_eV": -8.4, "upper_mark_eV": -2.3}, "In 5p": {"electrons_per_atom": 2.3, "centre_eV": -2.9, "lower_mark_eV": -6.7, "upper_mark_eV": -0.6}}, "states_at_the_fermi_level_per_eV_per_atom": 0.42, "mean_states_per_eV_per_atom_in_ranges_from_the_fermi_level": {"−1.5 to 0 eV": 0.79, "−0.3 to 0 eV": 0.43, "0 to 0.3 eV": 0.42, "0 to 1.5 eV": 1.06}, "shares_at_the_fermi_level_percent": {"In 5p": 35, "Gd 5d": 34, "Ni 3d": 18, "In 5s": 5, "Gd 4f": 2, "the rest": 7}, "states_at_the_fermi_level_per_eV_per_atom_of_its_element": {"Gd 5d": 0.58, "Gd 4f": 0.03, "Ni 3d": 0.3, "In 5s": 0.038, "In 5p": 0.3}}, "structure": {"cell": {"a": 4.352, "b": 10.448, "c": 7.348}, "sites": [["Gd", "4c", 0, 0.0662, 0.25], ["Ni", "4c", 0, 0.7873, 0.25], ["In", "8f", 0, 0.3543, 0.0504]], "relaxed_in": "r²SCAN", "starting_structure": "a calculated one from the Open Quantum Materials Database"}, "ground_state": {"method": "r²SCAN", "program": "our DFT code", "energy_above_hull_meV_per_atom": 0, "magnetic_order": "ferromagnetic"}, "notes_on_the_results": {"notes": ["Within 1.5 eV of the Fermi level the density of states, per eV and atom and averaged over about 0.1 eV, is highest (6.18) at the upper end of that range. Within 1.5 eV of the Fermi level it is lowest (0.35) at +0.40 eV."]}, "run_times": {"this_property": ["Our DFT code, r²SCAN single point with density of states (8 atoms, 405 k-points, 2,304-point k-mesh for the density of states, spin-polarised): 52 s on 16 vCPUs (AMD EPYC)."]}}